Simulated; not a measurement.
{"material": "Ag", "structure_type": "space group P6_3/mmc", "space_group": "P6_3/mmc (194)", "method": "Plane-wave PAW DFT, on a perfect, fully ordered crystal. r²SCAN, PBEsol and RPBE each relaxed it at 0 K within its space group, and searched its primitive cell for a lower electronic or magnetic state. Each keeps its own lattice. The main method is r²SCAN, whose lattice and moments any further method takes, with no such search. Spin–orbit coupling is left out unless it's named. Each film or square line is a flawless single crystal at 295 K, with the bulk's bands, and with walls that are assumed to scatter every electron diffusely. Grain boundaries, liners, surface states and confinement are left out, so the narrowest widths only show that model's limit. It's solved in the relaxation-time approximation, in which each state takes the transport time of the nearest patch of the Fermi surface in the bulk's full Boltzmann solution for scattering by phonons. A mean is over 192 evenly spread orientations, as for long grains in series.", "lab_check": "This model passed its lab check on elemental metals' films. With diffuse faces the main method differed from 16 measured rises in resistivity of thin single-crystal films, of 6 elemental metals and nearly all from one laboratory, by 39% on average (12 too low), where our limit for passing is 50%, and gave about half of the one magnet's. It differed from 12 less certain values by a factor of 1.5 on average. An earlier study of this model missed a stricter limit on more films. Lines are unchecked. No compound has a firm check.", "conventional_cell_by_method": {"r²SCAN": {"a_A": 2.9008, "c_A": 9.5038}, "PBEsol": {"a_A": 2.8636, "c_A": 9.3875}, "RPBE": {"a_A": 2.9763, "c_A": 9.7494}}, "primitive_cell_in_r²SCAN": {"vectors_A": [[2.9008, 0.0, 0.0], [-1.4504, 2.5122, 0.0], [0.0, 0.0, 9.5038]], "fractional_sites": [["Ag", 0.0, 0.0, 0.0], ["Ag", 0.0, 0.0, 0.5], ["Ag", 0.3333, 0.6667, 0.25], ["Ag", 0.6667, 0.3333, 0.75]]}, "largest_difference_from_a_fuller_solution_on_the_Cartesian_axes_at_5_to_20_nm_percent": {"r²SCAN": 3.1, "PBEsol": 3.9, "RPBE": 3.1, "r²SCAN with spin–orbit coupling": 3.3}, "widths_nm": [2, 3, 4, 5, 7, 10, 15, 20, 30, 50], "mean_resistivity_uohm_cm": {"r²SCAN": {"bulk": 1.91, "film": [16.9, 12.5, 10.2, 8.8, 7.07, 5.69, 4.53, 3.92, 3.28, 2.73], "line": [42.7, 29.3, 22.5, 18.5, 13.8, 10.3, 7.51, 6.1, 4.69, 3.54]}, "PBEsol": {"bulk": 1.79, "film": [16.6, 12.3, 10.0, 8.61, 6.89, 5.52, 4.38, 3.78, 3.14, 2.6], "line": [42.2, 28.9, 22.2, 18.2, 13.6, 10.1, 7.33, 5.95, 4.55, 3.41]}, "RPBE": {"bulk": 2.34, "film": [18.2, 13.6, 11.2, 9.66, 7.81, 6.34, 5.11, 4.45, 3.76, 3.18], "line": [44.9, 30.9, 23.9, 19.6, 14.8, 11.1, 8.17, 6.7, 5.22, 4.02]}, "r²SCAN with spin–orbit coupling": {"bulk": 1.94, "film": [17.0, 12.6, 10.3, 8.85, 7.11, 5.72, 4.57, 3.95, 3.3, 2.76], "line": [42.8, 29.3, 22.6, 18.5, 13.8, 10.3, 7.54, 6.14, 4.72, 3.57]}}, "least_and_most_of_the_orientations_tried_in_r²SCAN_uohm_cm": {"film": {"5 nm": [4.91, 12.1], "10 nm": [3.79, 7.28], "20 nm": [3.07, 4.63]}, "line": {"5 nm": [13.4, 24.1], "10 nm": [8.03, 12.8], "20 nm": [5.19, 7.13]}}, "by_top_face_in_r²SCAN_uohm_cm": {"(0001), with the current along [11-20]": {"film": {"5 nm": 8.02, "10 nm": 5.34, "20 nm": 3.8}, "line": {"5 nm": 13.4, "10 nm": 8.03, "20 nm": 5.19}}, "(0001), with the current at right angles to [11-20]": {"film": {"5 nm": 8.02, "10 nm": 5.34, "20 nm": 3.8}, "line": {"5 nm": 21.8, "10 nm": 11.8, "20 nm": 6.75}}, "(10-10), with the current along [-12-10]": {"film": {"5 nm": 4.91, "10 nm": 3.79, "20 nm": 3.07}, "line": {"5 nm": 13.4, "10 nm": 8.03, "20 nm": 5.19}}, "(10-10), with the current at right angles to [-12-10]": {"film": {"5 nm": 8.48, "10 nm": 5.71, "20 nm": 4.0}, "line": {"5 nm": 24.1, "10 nm": 12.8, "20 nm": 7.13}}, "(11-20), with the current along [1-100]": {"film": {"5 nm": 12.1, "10 nm": 7.28, "20 nm": 4.63}, "line": {"5 nm": 21.8, "10 nm": 11.8, "20 nm": 6.75}}, "(11-20), with the current at right angles to [1-100]": {"film": {"5 nm": 11.0, "10 nm": 6.73, "20 nm": 4.37}, "line": {"5 nm": 24.1, "10 nm": 12.8, "20 nm": 7.13}}, "(10-11), with the current along [-12-10]": {"film": {"5 nm": 6.3, "10 nm": 4.4, "20 nm": 3.32}, "line": {"5 nm": 13.5, "10 nm": 8.08, "20 nm": 5.23}}, "(10-11), with the current at right angles to [-12-10]": {"film": {"5 nm": 9.22, "10 nm": 5.84, "20 nm": 3.96}, "line": {"5 nm": 22.2, "10 nm": 11.9, "20 nm": 6.72}}}, "mean_resistivity_of_a_10_nm_line": {"range_across_methods_as_percent_of_their_mean": 9.5, "over_copper's_in_the_same_functional": {"r²SCAN": 1.27, "PBEsol": 1.26, "RPBE": 1.28, "r²SCAN with spin–orbit coupling": 1.27}}, "mean_resistivity_of_a_5_nm_line": {"range_across_methods_as_percent_of_their_mean": 7.7, "over_copper's_in_the_same_functional": {"r²SCAN": 1.27, "PBEsol": 1.27, "RPBE": 1.27, "r²SCAN with spin–orbit coupling": 1.28}}, "run_times": ["r²SCAN relaxation of the crystal, with a search for lower electronic states, in the DFT code (4 atoms): 40 s on 32 vCPUs (AMD EPYC 9755).", "PBEsol relaxation of the crystal, with a search for lower electronic states, in the DFT code (4 atoms): 35 s on 32 vCPUs (Intel Xeon).", "RPBE relaxation of the crystal, with a search for lower electronic states, in the DFT code (4 atoms): 33 s on 32 vCPUs (Intel Xeon).", "r²SCAN phonons and phonon-limited resistivity, in the DFT code (4 atoms): 862 s on 32 vCPUs (AMD EPYC 9755).", "PBEsol phonons and phonon-limited resistivity, in the DFT code (4 atoms): 39 s on one H100.", "RPBE phonons and phonon-limited resistivity, in the DFT code (4 atoms): 465 s on 32 vCPUs (Intel Xeon).", "r²SCAN with spin–orbit coupling phonons and phonon-limited resistivity, in the DFT code (4 atoms): 3,669 s on 32 vCPUs (AMD EPYC 9755)."]}